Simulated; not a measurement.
{"formula": "MnTaTe4", "space_group": "P-3m1", "property": "relaxed structure and formation energy", "method": {"name": "r²SCAN+rVV10", "program": "dft", "known_error": "On layered crystals in our tests, it missed measured formation enthalpies by 0.08 eV per atom and volumes by 1.9% on average. Its competing phases and elements may have used any of our builds. Put on one zero, their energies agreed within 0.13 meV per atom in nine of ten, but about one magnetic run in fifty ended in another state."}, "notes": ["A learned potential took the relaxation's first steps, and DFT finished it. No distortion of lower symmetry was looked for, except any that an order of spins or orbitals brings, so the crystal may be unstable against one.", "The values with spin–orbit coupling rest on a further run, with no atom moved and the spins started along c. All the others leave it out.", "The hull is built from a list of measured and predicted phases of these elements, in the same method. Most of those were relaxed by a learned potential and then loosely by DFT, which in a few left the potential's cell as it was.", "In our tests the cohesive energies of 22 transition metals missed by 0.4 eV per atom on average, and a compound carries its elements' errors in proportion.", "The states at the Fermi level are averaged over about 0.1 eV.", "A label such as Te1 counts that element's sites, in the structure's order.", "Through its 6 Te, Mn shares edges with 6 Mn. Through its 6 Te, Ta shares edges with 6 Ta.", "The formation energy is relative to antiferromagnetic δ-Mn (lower in r²SCAN+rVV10 than its usual form), bcc Ta and trigonal Te.", "Our list of phases has no other structure of this formula, so none was compared.", "r²SCAN+rVV10 can give a metal moments that are too large, or that the real one lacks, and can choose the wrong order."], "caution": "Some of these results are doubtful; see the notes after them.", "values": {"formation_energy_eV_per_atom": -0.384, "energy_above_hull_meV_per_atom": 36, "cohesive_energy_eV_per_atom": 4.02, "band_gap_eV": 0.0, "states_at_fermi_level_per_eV_per_atom": 0.47, "unenhanced_sommerfeld_coefficient_mJ_per_K2_per_mol_of_atoms": 1.11, "density_g_per_cm3": 7.56, "volume_Å3_per_atom": 27.32, "magnetic_order": "ferromagnetic", "kind_of_order_is_decided_in_this_method": false, "net_moment_μB_per_formula_unit": 3.31, "formation_energy_with_spin_orbit_eV_per_atom": -0.383, "band_gap_with_spin_orbit_eV": 0.0, "states_at_fermi_level_with_spin_orbit_per_eV_per_atom": 0.47, "dimensions_of_bonding": 2, "is_polar": false, "nearest_neighbours_Å": {"Mn–Te": 2.69, "Ta–Te": 2.8}, "neighbours": {"Mn": "6 Te at 2.69 Å [MnTe₆ octahedron]", "Ta": "6 Te at 2.80 Å [TaTe₆ octahedron, angles 84 to 96°]", "Te1": "3 Mn at 2.69 Å", "Te2": "3 Ta at 2.80 Å"}, "shortest_distances_of_other_pairs_Å": {"Mn–Mn": 3.75, "Ta–Ta": 3.75}, "lowest_mixture_of_other_formulas": [{"formula": "TaTe4", "space_group": "P4/ncc", "share_of_atoms": 0.417, "formation_energy_eV_per_atom": -0.297, "structure_is_from": "the Materials Project"}, {"formula": "MnTe", "space_group": "P4/nmm", "share_of_atoms": 0.333, "formation_energy_eV_per_atom": -0.568, "structure_is_from": "our own calculations"}, {"formula": "TaTe2", "space_group": "C2/m", "share_of_atoms": 0.25, "formation_energy_eV_per_atom": -0.428, "structure_is_from": "the Materials Project"}], "energy_above_that_mixture_meV_per_atom": 36}, "structure": {"cell": {"a": 3.751, "c": 13.455}, "sites": [["Mn", "1a", 0, 0, 0], ["Ta", "1b", 0, 0, 0.5], ["Te", "2d", "1/3", "2/3", 0.1187], ["Te", "2d", "1/3", "2/3", 0.6319]], "relaxed_in": "r²SCAN+rVV10", "before_relaxation": {"source": "a calculated one, made by putting other elements into a structure from the Materials Project or the Crystallography Open Database and relaxing it with the learned potential PET-OMat", "space_group": "P-3m1", "cell": {"a": 3.724, "c": 14.079}, "sites": [["Mn", "1a", 0, 0, 0], ["Ta", "1b", 0, 0, 0.5], ["Te", "2d", "1/3", "2/3", 0.1119], ["Te", "2d", "1/3", "2/3", 0.629]]}}, "notes_on_the_results": {"notes": ["The strongest bonds, judged by their lengths, form layers, and the shortest contact between those is Te–Te at 3.99 Å.", "The MnTe in the mixture lies 12 meV per atom below its usual form, which is in space group P6_3/mmc (COD 1537607).", "The magnetic order is undecided, since the lowest states are too close to rank with confidence."]}, "run_times": {"relaxation_and_ground_state": ["r²SCAN+rVV10 single point, 8 runs (6 atoms, spin-polarised): from 7 s (324 k-points, light settings) to 23 s (432 k-points, light settings) on 4 vCPUs (Intel Xeon), summing to 1.7 min.", "r²SCAN+rVV10 single point, 7 runs (spin-polarised, light settings): from 4 s (6 atoms, 576 k-points) to 37 s (24 atoms, 144 k-points) on 16 vCPUs, summing to 2.3 min.", "r²SCAN+rVV10 relaxation (6 atoms, 300 k-points, spin-polarised, 8 steps): 13 s on 16 vCPUs (AMD EPYC).", "r²SCAN+rVV10 relaxation (6 atoms, 300 k-points, spin-polarised, 2 steps): 68 s on 4 vCPUs (AMD EPYC 7R43).", "r²SCAN+rVV10 relaxation, 2 runs (spin-polarised): 4 s (12 atoms, 338 k-points, 4 steps) and 4 s (6 atoms, 676 k-points, 6 steps) on one H100 GPU.", "r²SCAN+rVV10 single point (12 atoms, 128 k-points, spin-polarised, light settings): 27 s on 16 vCPUs (Intel Xeon).", "r²SCAN+rVV10 single point with band energies (6 atoms, 676 k-points, bands at 165 k-points, spin-polarised): 10 s on 16 vCPUs (AMD EPYC).", "r²SCAN+rVV10 single point with density of states (6 atoms, 144 k-points, 1,152-point k-mesh for the density of states, spin-polarised): 23 s on 4 vCPUs (Intel Xeon).", "r²SCAN+rVV10+SOC single point with density of states (6 atoms, 144 k-points, 1,152-point k-mesh for the density of states): 64 s on 16 vCPUs (AMD EPYC).", "Together these used 80 vCPU-minutes and 9 s of an H100."]}}